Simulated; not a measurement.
{"formula": "KMgUCl6", "space_group": "P-31c", "property": "magnetic ground state among collinear orders", "method": {"name": "r²SCAN+U (U = 1 eV on uranium)", "program": "dft", "known_error": "On oxides and halides of Ce and uranium we have tested it on only two measured magnets, which are too few to give its error."}, "notes": ["The moments are spins alone, and a site's is that within a sphere whose radius is about 0.4 of its atom's shortest bond.", "The values with spin–orbit coupling rest on a further run, with no atom moved and the spins started along c. All the others leave it out. A small change in an actinide's spin doesn't show that the coupling matters little.", "The moments on uranium are the spins alone, without the orbital moment, which opposes the spin and is usually as large or larger. The real moments on uranium, and their order, may be quite different, or they may vanish.", "In our tests on UO₂, CeO₂ and CeF₃, the gap in r²SCAN+U was about 1 to 3 eV too narrow (against the measured gaps in Chen and Kaltsoyannis, J. Phys. Chem. C 126, 11426, 2022; Lukens et al., Chemical Science, 2023; and Itoh et al., Journal of Luminescence, 2009).", "With spin–orbit coupling a gap in r²SCAN+U is usually too narrow, so it needn't be nearer the real one than the gap without."], "caution": "Some of these results are doubtful; see the notes after them.", "structure": {"cell": {"a": 6.92, "c": 13.334}, "sites": [["K", "2b", 0, 0, 0], ["Mg", "2c", "1/3", "2/3", 0.25], ["U", "2d", "2/3", "1/3", 0.25], ["Cl", "12i", 0.0279, 0.3806, 0.1396]], "relaxed_in": "r²SCAN+U (U = 1 eV on uranium)", "starting_structure": "a calculated one from the Alexandria database"}, "values": {"magnetic_order": "ferromagnetic", "kind_of_order_is_decided_in_this_method": false, "net_moment_μB_per_formula_unit": 3.0, "magnetisation_T": 0.13, "site_moments_μB": {"U": 2.72}, "with_spin_orbit": {"sizes_of_spin_moments_μB": {"U": 2.61}, "net_spin_moment_μB_per_formula_unit": 2.9}, "without_it_on_the_same_k_points": {"sizes_of_spin_moments_μB": {"U": 2.72}, "net_spin_moment_μB_per_formula_unit": 3.0}, "list_of_orders": [{"order": "parallel spins", "energy_meV_per_magnetic_atom": 0}, {"order": "spins opposed in none of the U–U pairs at 6.92 Å and half at 7.77 Å", "energy_meV_per_magnetic_atom": 0.0}, {"order": "spins opposed in none of the U–U pairs at 6.92 Å and all at 7.77 Å", "energy_meV_per_magnetic_atom": 0.0}, {"order": "spins opposed in 2/3 of the U–U pairs at 6.92 Å and 1/3 at 7.77 Å", "energy_meV_per_magnetic_atom": 0.1}]}, "ground_state": {"method": "r²SCAN+U", "program": "dft", "energy_above_hull_meV_per_atom": 39}, "notes_on_the_results": {"notes": ["By their coarse meshes of k-points, the list's energies can be several meV off.", "The lowest orders that were compared lie within 1 meV per magnetic atom of each other, so in this method the crystal would order only below about 10 K, if at all, unless other pairs of spins couple more strongly.", "The magnetic order is undecided, since the lowest states are too close to rank with confidence. One of them has opposed spins and no net moment, and the values are for another.", "This is the lowest state found from seven collinear starts. The list's distances and energies, per U, are from rougher runs with fewer k-points, on the structure relaxed from parallel spins. With the full k-points, and relaxed only where that promised a gain, the best other state (spins opposed in none of the pairs at 6.92 Å and all at 7.77 Å) lies within 0.1 meV per U of it. The list leaves out further states, from +0.1 up.", "The electrons with a U may settle in several states, and this is the lowest that a search found in this cell. A run that starts from free atoms' orbitals, with high parallel spins, ends instead in a metal. That lies 84 meV per atom above the lowest state that a search of the orbitals finds, with both on a starting guess that a learned potential had relaxed and DFT hadn't."]}}